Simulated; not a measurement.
{"formula": "W4PCl11", "space_group": "P1", "property": "Bader charges", "method": {"name": "r²SCAN+U+rVV10 (U = 3 eV on W), with Bader's analysis of the density", "program": "our DFT code", "known_error": "In our tests on over 100 crystals, our DFT code's and VASP's mean charges of an element differed by 0.01 e in the median, and by about 0.3 e at most, in perchlorates, where our DFT code's match a calculation with all the electrons."}, "notes": ["A Bader charge is not an oxidation state: in a salt it's usually smaller, and in an alloy it also counts how the atoms share the space.", "Our own script averages the atoms' charges, and gives any maximum of the density on a bond between two like atoms of a non-metal or metalloid to those atoms.", "The values leave out spin–orbit coupling.", "The remaining notes are on the crystal's structure and ground state.", "The magnetic orders were compared without spin–orbit coupling, which is strong on W, and can change which is lowest.", "r²SCAN+U+rVV10 can choose the wrong magnetic order, or give one to a crystal that really has none.", "With a U, an order of the d orbitals can distort a crystal far more than it really does."], "caution": "The crystal's structure or ground state is in some doubt; see the notes after the results.", "structure": {"cell": {"a": 8.303, "b": 8.381, "c": 11.746, "alpha": 85.38, "beta": 85.39, "gamma": 78.63}, "sites": [["W", "1a", 0, 0, 0], ["W", "1a", 0.0026, 0.9951, 0.7504], ["W", "1a", 0.2446, 0.9053, 0.2444], ["W", "1a", 0.2574, 0.8904, 0.4873], ["W", "1a", 0.5747, 0.5735, 0.4886], ["W", "1a", 0.5844, 0.5601, 0.2455], ["W", "1a", 0.6728, 0.3253, 0.7499], ["W", "1a", 0.6778, 0.321, 0.0007], ["P", "1a", 0.3234, 0.653, 0.3714], ["P", "1a", 0.9246, 0.2457, 0.8618], ["Cl", "1a", 0.011, 0.9929, 0.3808], ["Cl", "1a", 0.0834, 0.7594, 0.1354], ["Cl", "1a", 0.0838, 0.4039, 0.8457], ["Cl", "1a", 0.089, 0.7542, 0.6321], ["Cl", "1a", 0.1668, 0.1433, 0.1053], ["Cl", "1a", 0.1692, 0.1322, 0.6062], ["Cl", "1a", 0.1725, 0.4861, 0.3891], ["Cl", "1a", 0.2394, 0.8994, 0.8683], ["Cl", "1a", 0.3993, 0.0607, 0.3495], ["Cl", "1a", 0.4288, 0.4127, 0.6321], ["Cl", "1a", 0.4349, 0.4031, 0.1369], ["Cl", "1a", 0.4904, 0.8056, 0.1174], ["Cl", "1a", 0.4983, 0.8144, 0.602], ["Cl", "1a", 0.5157, 0.1742, 0.8933], ["Cl", "1a", 0.5777, 0.5589, 0.8691], ["Cl", "1a", 0.6778, 0.3284, 0.3809], ["Cl", "1a", 0.7426, 0.7159, 0.3486], ["Cl", "1a", 0.7587, 0.0831, 0.6368], ["Cl", "1a", 0.7606, 0.0829, 0.1347], ["Cl", "1a", 0.8162, 0.4891, 0.6074], ["Cl", "1a", 0.824, 0.4846, 0.1064], ["Cl", "1a", 0.8504, 0.8391, 0.8939]], "relaxed_in": "r²SCAN+U+rVV10 (U = 3 eV on W)", "starting_structure": "a calculated one from the Materials Project"}, "values": {"mean_charges_e": {"W": 1.66, "P": -0.2, "Cl": -0.59}, "mean_basin_volumes_Å3": {"W": 14.5, "P": 16.8, "Cl": 28.6}}, "ground_state": {"method": "r²SCAN+U+rVV10", "program": "our DFT code", "energy_above_hull_meV_per_atom": 94, "magnetic_order": "antiferromagnetic"}, "notes_on_the_results": {"notes": ["The basins leave out 2% of the cell, where the density is under 0.001 electrons per bohr³.", "The remaining notes are on the crystal's structure and ground state.", "The crystal's structure is within 0.1 Å of space group Cm.", "The crystal's relaxation began in space group C2/m with 32 atoms in the primitive cell, and didn't keep that symmetry.", "Another structure of this formula, one from the Materials Project in space group Cmcm, lies 16 meV per atom below the crystal.", "Another structure of this formula, one from the Materials Project in space group C2/m, lies 14 meV per atom below the crystal.", "The lowest calculated mixture of competing phases rests on the fitted energy of W, with which that metal's compounds are usually off by 0.1 eV for each of its atoms, and seldom by over 0.3. Alloys and other metal-rich compounds of W are left out in r²SCAN+U+rVV10, and one of them might lower the mixture.", "A U works against bonds between atoms of Mo or W, and favours moments in their place. In this crystal, atoms of Mo or W have moments, and their polyhedra share edges or faces. Not all such neighbours really bond. But if these do, their moments, their couplings and the gap may be false, and a form with shorter bonds may be more stable.", "The gap in r²SCAN+U+rVV10 may be too narrow, but a U on Mo or W can also open a gap in a crystal that is really a metal."]}, "run_times": {"this_property": ["Our DFT code, r²SCAN+U+rVV10 single point with Bader charges (64 atoms, 32 k-points, spin-polarised): 4.8 min on 32 vCPUs (AMD EPYC)."]}}